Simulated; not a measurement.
{"formula": "LiSrBO3", "space_group": "P2_1/c", "property": "relaxed structure and ground state", "method": {"name": "revPBE+D3", "program": "dft", "in_general": "The crystal is relaxed with density functional theory in a plane-wave PAW code, using revPBE+D3, with spin. That is revPBE, a GGA functional, with the D3(BJ) correction for dispersion forces. DFT starts from a learned potential's guess (PET-MAD or PET-OMat) where that lies near the starting structure, and from the starting structure too where the guess goes far. A few collinear magnetic orders are tried wherever a moment survives, and the relaxation keeps the starting symmetry unless such an order lowers it. All this is at 0 K, for perfectly ordered crystals, without zero-point energy, spin–orbit coupling or a Hubbard U."}, "values": {"volume_Å3_per_atom": 11.67, "density_g_per_cm3": 3.64, "formation_energy_eV_per_atom": -2.666, "band_gap_eV": 4.76, "least_direct_gap_eV": 5.01, "magnetic_order": "none"}, "structure": {"cell": {"a": 6.426, "b": 6.733, "c": 7.642, "beta": 122.1}, "sites": [["Li", "4e", 0.0928, 0.0911, 0.195], ["Sr", "4e", 0.333, 0.625, 0.1364], ["B", "4e", 0.2362, 0.1362, 0.9257], ["O", "4e", 0.0565, 0.1146, 0.716], ["O", "4e", 0.2599, 0.511, 0.5623], ["O", "4e", 0.385, 0.1974, 0.4933]], "relaxed_in": "revPBE+D3", "starting_structure": "a measured one from the Crystallography Open Database", "before_relaxation": {"space_group": "P2_1/c", "cell": {"a": 6.48, "b": 6.68, "c": 7.702, "beta": 123.11}, "sites": [["Li", "4e", 0.0928, 0.0914, 0.193], ["Sr", "4e", 0.3344, 0.6238, 0.1324], ["B", "4e", 0.2384, 0.1326, 0.927], ["O", "4e", 0.0618, 0.1105, 0.7178], ["O", "4e", 0.2596, 0.5103, 0.5633], ["O", "4e", 0.3867, 0.2007, 0.494]]}}, "measured": ["Measured at an unlisted temperature: a = 6.480 Å, b = 6.680 Å, c = 7.702 Å and β = 123.11° (Cheng et al., Chemistry of Materials 13, 1841, 2001; COD 4001744). The relaxed volume is 0.3% larger. In the measured cell, the relaxed fractional coordinates put every atom within 0.04 Å of its measured place."], "notes_on_the_results": {"notes": ["Relaxed LiSrBO₃: space group P2_1/c, 24 atoms in the primitive cell, 11.67 Å³ per atom, 3.64 g/cm³", "Neighbours: Li has 5 O at 1.95 to 2.16 Å. Sr has 7 O at 2.50 to 2.70 Å. B has 3 O (1 at 1.38, 1 at 1.39 and 1 at 1.40 Å). O1 has 1 B at 1.40 Å, 2 Li at 2.00 and 2.01 Å and 2 Sr at 2.52 and 2.70 Å. O2 has 1 B at 1.39 Å, 2 Li at 1.95 and 2.13 Å and 2 Sr at 2.50 and 2.57 Å. O3 has 1 B at 1.38 Å, 1 Li at 2.16 Å and 3 Sr (2 at 2.53 and 1 at 2.70 Å). The shortest Li–B distance is 2.36 Å, Li–Li 2.83 Å, Sr–B 3.00 Å, Li–Sr 3.19 Å and Sr–Sr 3.87 Å.", "Formation energy: −2.666 eV per atom, from bcc Li (space group Im-3m), fcc Sr (space group Fm-3m), α-rhombohedral B (space group R-3m) and O₂ molecules.", "Magnetism: no moments survive from a start with parallel spins.", "Band gap (revPBE+D3): 4.76 eV, indirect, from the zone-boundary point k = (0.5, 0, 0) to Γ. The least direct gap is 5.01 eV, at a point near k = (0.02, 0, 0.06). Here k is in the reciprocal axes of the conventional cell."]}, "run_times": {"this_calculation": ["The learned potential PET-MAD, first guess at the structure, which DFT may not use (24 atoms): 10 s on 4 vCPUs (Intel Xeon).", "revPBE+D3 single point (24 atoms, 36 k-points, spin-polarised): 11 s on 4 vCPUs (AMD EPYC).", "revPBE+D3 single point (24 atoms, 150 k-points): 5 s on 16 vCPUs (AMD EPYC).", "revPBE+D3 relaxation (24 atoms, 36 k-points, 7 steps): 10 s on 16 vCPUs (Intel Xeon).", "revPBE+D3 single point with band energies (24 atoms, 36 k-points, bands at 89 k-points): 6 s on 16 vCPUs (AMD EPYC).", "revPBE+D3 single point with band energies, 2 runs (24 atoms, 36 k-points): 6 s (bands at 10 k-points) and 7 s (bands at 11 k-points) on 4 vCPUs (AMD EPYC).", "s-dftd3, D3 dispersion energies at several volumes (24 atoms): 1 s on 4 vCPUs (AMD EPYC).", "Together these used 7.9 vCPU-minutes."]}}